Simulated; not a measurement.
{"material": "amorphous Nb₅₄Ta₄₆ oxide", "family": "optical oxide films and glasses", "design": {"base": "Nb", "second": "Ta", "second_percent": 46, "third": null, "third_percent": 0, "fourth": null, "fourth_percent": 0}, "nominal_atomic_percent": {"Nb": 15.43, "O": 71.43, "Ta": 13.14}, "method": "One cell of this glass, which learned potentials quenched from the melt and DFT then relaxed. One cell's values scatter about the glass's. Springs kept the hot anions from pairing. So fast a quench leaves more disorder than a real glass has, and the composition may really crystallise or unmix. VASP then calculated the cells in r²SCAN+rVV10 at one k-point, without spin. A cell counts as relaxed if no force is over 0.15 eV/Å. A learned potential proposes how the ions follow a strain or a field, and directions in which it slides are pinned. That can leave one cell's modulus a fifth too high. The moduli are Voigt's averages, an upper bound. Neighbours are counted within 1.32 times the cation's usual distance to its three nearest anions, and their means are over the cations. The mean bond length averages each kind of bond's median. The formation energy is from the elements' crystals and molecules, whose runs had their own cutoff and k-meshes, with no correction. The electrons' responses are plain r²SCAN's. The spectrum is of independent electrons on a finer mesh, with the empty bands raised by HSE06's shift. Tauc's line is fitted where α is 30,000 to 200,000 per cm, and no gap is given where it ends well below the cells' lowest transitions. The index is at 633 nm, from ε∞ in a finite field, with that spectrum's dispersion.", "check_against_measurements": {"summary": "Against measurements on dense films and bulk glasses of oxides and oxynitrides, this method's mean error, and its root-mean-square error in a change, were: density 1% low and 5% (45 cases); Young's modulus 18% low and 21% (29 cases); index 1% high and 3% (34 cases); dielectric constant κ 3% low and 37% (76 cases); Tauc gap 13% low and 23% (31 cases, and 1 with no value). Over amorphous materials of all sorts, they were 1% high and 2% for 50 bond lengths, and 1% high and 13% for 53 coordination numbers. No formation energy or thermal conductivity was compared.", "properties": {"density": {"bar": "met", "least_change_taken_as_resolved": "12%"}, "Young's modulus": {"bar": "missed, with an error in a change of 21% (23% among films), against a bar of 11% and 64% for predicting no change", "least_change_taken_as_resolved": "26%"}, "refractive index": {"bar": "missed, with an error in a change of 4.1% among films, against a bar of 3.5% and 19% for predicting no change", "least_change_taken_as_resolved": "7%"}, "dielectric constant κ": {"bar": "missed, with an error in a change of 37% (45% among films), against a bar of 15% and 90% for predicting no change", "least_change_taken_as_resolved": "57%"}, "Tauc gap": {"bar": "missed, with an error in a change of 23%, against a bar of 9% and 39% for predicting no change", "least_change_taken_as_resolved": "26%"}, "mean bond length": {"bar": "missed, with an error in a change of 2.7% among films, against a bar of 2% and 22% for predicting no change", "least_change_taken_as_resolved": "4%"}, "mean coordination number": {"bar": "missed, with an error in a change of 13% (15% among films), against a bar of 10% and 69% for predicting no change", "least_change_taken_as_resolved": "17%"}}}, "atoms_in_the_cell": {"Nb": 16, "O": 70, "Ta": 12}, "density_g_per_cm3": 6.108, "youngs_modulus_gpa": 97.936, "mean_coordination": 5.857, "mean_bond_length_angstrom": 1.97, "formation_energy_ev_per_atom": -2.944, "bulk_modulus_gpa": 77.38, "shear_modulus_gpa": 37.987, "failures": [], "structure_from_the_learned_potential": {"cubic_cell_side_angstrom": 10.934, "positions_angstrom": {"Nb": [[9.858, 2.096, 9.189], [2.225, 6.956, 5.567], [7.395, 3.279, 0.101], [0.995, 0.404, 6.635], [9.554, 10.581, 4.457], [10.486, 1.112, 1.289], [10.093, 2.953, 5.588], [4.089, 6.003, 2.81], [3.934, 1.629, 10.428], [9.434, 9.332, 10.174], [6.384, 10.374, 8.555], [0.958, 8.212, 2.997], [4.137, 7.996, 8.679], [0.525, 5.17, 8.389], [10.149, 8.03, 6.709], [5.538, 4.984, 5.981]], "O": [[0.519, 7.767, 5.011], [10.547, 9.989, 6.147], [6.048, 9.915, 1.384], [4.548, 9.667, 7.321], [4.024, 3.864, 6.273], [5.854, 8.771, 5.066], [9.113, 10.422, 0.904], [9.61, 2.44, 0.339], [0.684, 6.884, 7.299], [6.951, 5.934, 4.855], [8.46, 1.302, 5.335], [2.725, 8.652, 9.609], [10.546, 0.456, 9.962], [2.277, 5.094, 9.053], [1.246, 10.395, 8.223], [8.769, 8.673, 5.288], [6.73, 3.541, 6.547], [7.133, 1.454, 0.611], [5.071, 0.804, 5.276], [0.343, 5.066, 1.177], [1.913, 5.171, 5.892], [5.706, 3.174, 4.271], [4.556, 7.724, 2.146], [0.177, 3.434, 9.282], [5.858, 6.443, 7.066], [2.293, 8.928, 1.931], [8.793, 7.748, 10.899], [0.014, 9.852, 3.45], [9.734, 8.817, 8.345], [8.722, 3.822, 4.577], [3.262, 7.343, 7.099], [10.166, 1.662, 7.38], [4.187, 3.101, 9.222], [3.305, 5.486, 1.012], [2.503, 10.787, 5.798], [9.378, 1.049, 2.808], [4.241, 6.019, 4.762], [8.091, 2.756, 9.256], [5.718, 4.078, 10.877], [10.56, 6.052, 9.713], [7.077, 8.891, 7.434], [7.976, 10.515, 9.443], [8.751, 5.916, 2.409], [0.548, 3.575, 4.554], [1.697, 2.3, 6.669], [10.402, 4.278, 6.937], [7.589, 3.475, 2.03], [8.79, 6.78, 6.805], [10.712, 7.492, 1.861], [0.81, 2.436, 2.072], [5.771, 5.32, 2.633], [3.508, 10.484, 0.233], [10.883, 1.158, 5.011], [2.369, 1.128, 9.627], [6.591, 1.077, 3.311], [0.293, 8.972, 10.505], [5.519, 8.935, 9.554], [4.186, 10.614, 3.287], [4.421, 1.822, 1.491], [8.488, 4.915, 0.024], [4.57, 6.335, 9.51], [2.883, 4.282, 3.216], [2.68, 3.272, 0.228], [5.299, 0.707, 9.591], [8.112, 9.945, 3.407], [3.061, 2.01, 4.154], [2.138, 6.707, 3.466], [1.113, 0.1, 0.951], [6.627, 0.831, 7.239], [3.139, 8.584, 4.786]], "Ta": [[7.624, 4.8, 3.307], [9.725, 6.152, 0.633], [3.862, 4.721, 10.193], [1.746, 3.968, 1.704], [4.164, 9.538, 1.755], [7.184, 7.731, 5.997], [2.403, 3.363, 5.326], [4.292, 9.889, 5.462], [6.702, 1.853, 5.657], [4.737, 1.719, 3.325], [1.67, 10.291, 10.174], [7.484, 0.063, 1.924]]}}, "structure_relaxed_by_dft": {"cubic_cell_side_angstrom": 10.911, "positions_angstrom": {"Nb": [[9.814, 2.074, 9.186], [2.266, 6.941, 5.542], [7.369, 3.272, 0.087], [0.989, 0.411, 6.652], [9.531, 10.531, 4.469], [10.468, 1.107, 1.302], [10.081, 2.915, 5.578], [4.08, 6.004, 2.805], [3.93, 1.644, 10.39], [9.417, 9.324, 10.148], [6.381, 10.37, 8.517], [0.975, 8.219, 2.983], [4.16, 8.011, 8.672], [0.512, 5.163, 8.379], [10.151, 7.996, 6.692], [5.522, 4.923, 5.972]], "O": [[0.547, 7.76, 4.988], [10.553, 9.953, 6.139], [6.061, 9.91, 1.402], [4.571, 9.662, 7.319], [3.989, 3.856, 6.239], [5.849, 8.767, 5.081], [9.069, 10.39, 0.927], [9.555, 2.42, 0.342], [0.702, 6.859, 7.284], [6.929, 5.916, 4.855], [8.496, 1.234, 5.328], [2.729, 8.615, 9.614], [10.522, 0.447, 9.987], [2.259, 5.101, 9.03], [1.223, 10.371, 8.246], [8.743, 8.673, 5.3], [6.705, 3.483, 6.532], [7.087, 1.456, 0.626], [5.028, 0.844, 5.271], [0.334, 5.055, 1.166], [1.902, 5.165, 5.85], [5.677, 3.228, 4.249], [4.556, 7.716, 2.137], [0.152, 3.416, 9.265], [5.849, 6.389, 7.052], [2.306, 8.93, 1.898], [8.753, 7.749, 10.896], [0.004, 9.851, 3.406], [9.707, 8.767, 8.329], [8.656, 3.736, 4.585], [3.271, 7.386, 7.061], [10.152, 1.624, 7.377], [4.145, 3.115, 9.158], [3.277, 5.481, 1.016], [2.525, 10.771, 5.861], [9.343, 1.061, 2.819], [4.217, 6.045, 4.762], [8.047, 2.742, 9.213], [5.669, 4.051, 10.855], [10.524, 6.051, 9.699], [7.044, 8.802, 7.47], [7.992, 10.532, 9.399], [8.739, 5.886, 2.423], [0.526, 3.581, 4.499], [1.655, 2.322, 6.648], [10.386, 4.242, 6.912], [7.566, 3.464, 2.017], [8.798, 6.734, 6.762], [10.704, 7.482, 1.855], [0.817, 2.436, 2.044], [5.771, 5.327, 2.623], [3.53, 10.491, 0.216], [10.909, 1.143, 4.99], [2.346, 1.142, 9.63], [6.591, 1.12, 3.386], [0.293, 8.942, 10.504], [5.502, 8.954, 9.584], [4.206, 10.602, 3.284], [4.4, 1.811, 1.488], [8.455, 4.901, 0.035], [4.569, 6.33, 9.474], [2.913, 4.237, 3.23], [2.684, 3.269, 0.222], [5.294, 0.74, 9.502], [8.067, 9.92, 3.434], [3.009, 1.955, 4.146], [2.141, 6.684, 3.411], [1.112, 0.084, 0.977], [6.672, 0.752, 7.127], [3.113, 8.616, 4.711]], "Ta": [[7.593, 4.768, 3.31], [9.693, 6.154, 0.639], [3.85, 4.721, 10.162], [1.754, 3.981, 1.706], [4.179, 9.53, 1.74], [7.168, 7.691, 5.997], [2.364, 3.358, 5.275], [4.285, 9.882, 5.439], [6.718, 1.824, 5.563], [4.693, 1.741, 3.329], [1.681, 10.251, 10.172], [7.487, 0.091, 1.95]]}}, "run_times": ["melt and quench on the learned potential PET-MAD-S 1.6 (with VASP's single points, to correct its pressure), 6 runs (98 atoms): 6,419 to 8,596 s each on 4 vCPUs (AMD EPYC).", "r²SCAN+rVV10 relaxation in VASP, 6 runs (98 atoms): 441 to 1,581 s each on 16 vCPUs (AMD EPYC).", "r²SCAN response to a field in VASP, 4 runs (98 atoms): 1,328 to 3,802 s each on 16 vCPUs (AMD EPYC, Intel Xeon).", "r²SCAN response to a field in VASP (again, by damped steps, as the Born charges had missed their sum rule), 2 runs (98 atoms): 6,136 to 6,689 s each on 16 vCPUs (AMD EPYC).", "r²SCAN+rVV10 force constants in VASP, 4 runs (98 atoms): 572 to 1,196 s each on 16 vCPUs (AMD EPYC, Intel Xeon).", "r²SCAN+rVV10 elastic constants in VASP, 6 runs (98 atoms): 820 to 1,947 s each on 16 vCPUs (AMD EPYC, Intel Xeon).", "HSE06 levels in VASP, 4 runs (98 atoms): 222 to 351 s each on 16 vCPUs (AMD EPYC, Intel Xeon).", "r²SCAN optical spectrum in VASP, 4 runs (98 atoms): 706 to 1,105 s each on 16 vCPUs (AMD EPYC, Intel Xeon)."]}